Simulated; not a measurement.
{"formula": "CuF2", "space_group": "P2_1/c", "property": "relaxed structure and ground state", "method": {"name": "BLYP", "program": "dft", "in_general": "The crystal is relaxed with density functional theory in a plane-wave PAW code, using BLYP, a GGA functional, with spin. DFT starts from a learned potential's guess (PET-MAD or PET-OMat) where that lies near the starting structure, and from the starting structure too where the guess goes far. A few collinear magnetic orders are tried wherever a moment survives, and the relaxation keeps the starting symmetry unless such an order lowers it. All this is at 0 K, for perfectly ordered crystals, without zero-point energy, spin–orbit coupling, a Hubbard U or long-range dispersion forces."}, "values": {"volume_Å3_per_atom": 12.92, "density_g_per_cm3": 4.35, "formation_energy_eV_per_atom": -1.643, "band_gap_eV": 0.81, "least_direct_gap_eV": 0.95, "magnetic_order": "antiferromagnetic", "net_spin_moment_μB_per_formula_unit": 0.0, "largest_atomic_spin_moment_μB": 0.62}, "structure": {"cell": {"a": 3.521, "b": 4.665, "c": 5.391, "beta": 118.89}, "sites": [["Cu", "2a", 0, 0, 0], ["F", "4e", 0.2284, 0.2052, 0.7888]], "relaxed_in": "BLYP", "starting_structure": "a measured one from the Crystallography Open Database", "before_relaxation": {"space_group": "P2_1/c", "cell": {"a": 3.309, "b": 4.569, "c": 5.362, "beta": 121.11}, "sites": [["Cu", "2a", 0, 0, 0], ["F", "4e", 0.2558, 0.2032, 0.7951]]}}, "measured": ["Measured at an unlisted temperature: a = 3.309 Å, b = 4.569 Å, c = 5.362 Å and β = 121.11° (Fischer et al., Journal of Physics and Chemistry of Solids 35, 1683, 1974; COD 1533167). The relaxed volume is 11.7% larger. In the measured cell, the relaxed fractional coordinates put every atom within 0.08 Å of its measured place."], "notes_on_the_results": {"notes": ["Relaxed CuF₂: space group P2_1/c, 6 atoms in the primitive cell, 12.92 Å³ per atom, 4.35 g/cm³", "Neighbours: Cu has 6 F (4 at 1.94 and 2 at 2.57 Å). F has 3 Cu (2 at 1.94 and 1 at 2.57 Å, the nearest two 134° apart). The shortest Cu–Cu distance is 3.52 Å.", "The strongest bonds, judged by their lengths, form layers, and the shortest contact between those is Cu–F at 2.57 Å. The longer bonds between the layers would make it count as three-dimensional if all were about 0.1 Å shorter, so calling it layered says little about how firmly the layers hold.", "Formation energy: −1.643 eV per atom, from fcc Cu (space group Fm-3m) and F₂ molecules.", "Magnetism: antiferromagnetic, with no net moment. Spins are opposed in all of the Cu–Cu pairs at 3.52 Å and in all at 3.56 Å. The spins form alternating (1 0 −2) layers, 2.6 Å apart. The moments within atomic spheres, whose radii are about 0.4 of each atom's shortest bond and so grow with it, are Cu ±0.62 μB.", "This is the lowest state found from 16 collinear starts. On the structure relaxed from parallel spins, rougher runs with fewer k-points give the states these energies in meV per Cu, by the share of Cu–Cu pairs that are opposed: this order (all at 3.49 Å, all at 3.55 Å and none at 4.62 Å), −41; none at 3.49 Å, all at 3.55 Å and none at 4.62 Å, −35; none at 3.49 Å, half at 3.55 Å and all at 4.62 Å, −24; none at 3.49 Å, half at 3.55 Å and none at 4.62 Å, −23; parallel, 0. With each relaxed and with the full k-points, this state lies 48 meV per Cu below parallel spins. The list leaves out further states, from −19.1 up.", "Band gap (BLYP): 0.81 eV, indirect. The least direct gap is 0.95 eV. That is in the zone of the magnetic cell, which is twice as large as the crystal's primitive cell and folds its bands."]}, "run_times": {"this_calculation": ["BLYP single point, 21 runs: from 4 s (6 atoms, 160 k-points, light settings) to 10 s (6 atoms, 480 k-points, spin-polarised) on 4 vCPUs (AMD EPYC), summing to 2.3 min.", "BLYP relaxation, 4 runs (spin-polarised): from 7 s (12 atoms, 144 k-points, 7 steps) to 24 s (6 atoms, 528 k-points, 9 steps) on 16 vCPUs, summing to 50 s.", "BLYP single point with band energies, 2 runs (12 atoms, 252 k-points, spin-polarised): 9 s (bands at 29 k-points) and 12 s (bands at 257 k-points) on 16 vCPUs.", "Together these used 28 vCPU-minutes."]}}